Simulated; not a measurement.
{"formula": "ZrNi2Zn3", "space_group": "P6/mmm", "property": "relaxed structure and formation energy", "method": {"name": "r²SCAN", "program": "dft", "known_error": "On alloys and other crystals with few anions or none in our tests, it missed measured formation enthalpies by 0.05 eV per atom and volumes by 1.5% on average. Its competing phases and elements may have used any of our builds. Put on one zero, their energies agreed within 0.13 meV per atom in nine of ten, but about one magnetic run in fifty ended in another state."}, "notes": ["A learned potential took the relaxation's first steps, and DFT finished it. No distortion of lower symmetry was looked for, except any that an order of spins or orbitals brings, so the crystal may be unstable against one.", "The hull is built from a list of measured and predicted phases of these elements, in the same method. Most of those were relaxed by a learned potential and then loosely by DFT, which in a few left the potential's cell as it was.", "In our tests the cohesive energies of 22 transition metals missed by 0.4 eV per atom on average, and a compound carries its elements' errors in proportion.", "The states at the Fermi level are averaged over about 0.1 eV.", "The formation energy is relative to ω-Zr (lower in r²SCAN than its usual form), ferromagnetic fcc Ni and hcp Zn.", "Our list of phases has no other structure of this formula, so none was compared."], "values": {"formation_energy_eV_per_atom": -0.357, "energy_above_hull_meV_per_atom": 0, "cohesive_energy_eV_per_atom": 3.59, "band_gap_eV": 0.0, "states_at_fermi_level_per_eV_per_atom": 0.73, "unenhanced_sommerfeld_coefficient_mJ_per_K2_per_mol_of_atoms": 1.71, "density_g_per_cm3": 8.01, "volume_Å3_per_atom": 13.98, "magnetic_order": "none", "dimensions_of_bonding": 3, "is_polar": false, "nearest_neighbours_Å": {"Zn–Zn": 2.44, "Ni–Zn": 2.47, "Zr–Ni": 2.82}, "neighbours": {"Zr": "6 Ni at 2.82 Å and 12 Zn at 3.18 Å", "Ni": "6 Zn at 2.47 Å, 3 Ni at 2.82 Å and 3 Zr at 2.82 Å", "Zn": "4 Zn at 2.44 Å, 4 Ni at 2.47 Å and 4 Zr at 3.18 Å [icosahedron]"}, "lowest_mixture_of_other_formulas": [{"formula": "Zr2Ni2Zn3", "space_group": "C2/m", "share_of_atoms": 0.583, "formation_energy_eV_per_atom": -0.417, "structure_is_by_analogy": true}, {"formula": "NiZn", "space_group": "P4/mmm", "share_of_atoms": 0.261, "formation_energy_eV_per_atom": -0.254, "structure_is_from": "the Materials Project"}, {"formula": "Ni16Zn53", "space_group": "Cmce", "share_of_atoms": 0.155, "formation_energy_eV_per_atom": -0.201, "structure_is_from": "the Materials Project"}], "energy_above_that_mixture_meV_per_atom": -16}, "structure": {"cell": {"a": 4.88, "c": 4.068}, "sites": [["Zr", "1a", 0, 0, 0], ["Ni", "2c", "1/3", "2/3", 0], ["Zn", "3g", 0.5, 0, 0.5]], "relaxed_in": "r²SCAN", "before_relaxation": {"source": "a calculated one from the Alexandria database", "space_group": "P6/mmm", "cell": {"a": 4.94, "c": 4.123}, "sites": [["Zr", "1a", 0, 0, 0], ["Ni", "2c", "1/3", "2/3", 0], ["Zn", "3g", 0.5, 0, 0.5]]}}, "notes_on_the_results": {"notes": ["The relaxed crystal is itself among the listed phases, one from Alexandria.", "No lower state came from starting with parallel or opposed spins."]}, "run_times": {"relaxation_and_ground_state": ["The learned potential PET-OMat, first guess at the structure, which DFT may not use (6 atoms): 15 s on 4 vCPUs (AMD EPYC).", "r²SCAN single point, 17 runs: from 6 s (6 atoms, 441 k-points, light settings) to 15 s (12 atoms, 245 k-points, spin-polarised, light settings) on 4 vCPUs (AMD EPYC), summing to 2.9 min.", "r²SCAN single point, 2 runs (12 atoms, spin-polarised, light settings): 11 s (288 k-points) and 13 s (384 k-points) on 16 vCPUs (AMD EPYC).", "r²SCAN relaxation, 2 runs (6 atoms): 14 s (576 k-points, 6 steps) and 14 s (1,200 k-points, 4 steps) on 4 vCPUs (AMD EPYC).", "r²SCAN single point with band energies (6 atoms, 640 k-points, bands at 224 k-points): 10 s on 4 vCPUs (AMD EPYC).", "Together these used 21 vCPU-minutes."]}}